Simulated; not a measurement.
{"layers_of": "CH3O", "formula": "CH3O", "series": "Only the coverage changes.", "face": "C49-TiSi₂(021)", "about": "Part of a network of reactions for the thermal atomic layer deposition of TiSi2 on itself. The slab was cut from the crystal at rev-vdW-DF2's lattice (a = 3.537, b = 13.585, c = 3.572 Å), and is 8.6 Å thick, with its lowest 56% of atoms held and Si outermost. In rev-vdW-DF2 it had the lowest surface energy, by only 0.1%, of 34 endings of 9 low-index faces that aren't polar, each in its smallest cell, at chemical potentials midway between those of the film's equilibria with its two neighbouring solids. In rev-vdW-DF2's tests of this slab with Cl, CO and an adatom, a finer k-mesh than the energies' moved an energy of adsorption by up to 0.010 eV (0.7%), a wider cell (where the site was the same) by 0.01 eV (0.8%), and more held layers by 0.04 eV (3.3%), where the percentages are of those energies' mean size. By rev-vdW-DF2's static energies this ending would take up more Si even at the film's Si-poor limit, so a lone fragment here binds to a face that would probably be partly covered. The solid TiSi2 of a cycle's reactions is the usual form, against which this one's static energy is -0.015 eV an atom in rev-vdW-DF2. The film is taken to be this form of the crystal, though it may grow in another, or be amorphous.", "method": "Plane-wave PAW DFT in our DFT code. rev-vdW-DF2 made the structures and vibrations, from starts that learned potentials proposed, and r²SCAN+rVV10, optB88-vdW and RPBE are single points on those structures. optB88-vdW is close kin to rev-vdW-DF2, so their agreement shows little. RPBE has no dispersion, so it binds large fragments too weakly, to the slab and to each other. A star marks what is adsorbed. Energies are electronic, with no zero-point energy unless they say so. PET-MAD ran with D3 dispersion. The slab is Ti30Si60, with its lowest 50 atoms held, in a cell of 1.36 nm² by 27.5 Å, with a dipole correction. Its k-mesh is 2×2 shifted for structures and 3×3 for energies, which are extrapolated from a Gaussian smearing of 0.2 eV. Each energy had a search for lower electronic states. rev-vdW-DF2's also tested for a magnet, and the other methods have spin only where it found one. Each layer is the lowest that was found with every copy whole and touching the slab, and with no atom of the slab over about 1.8 Å from its site. It has to repeat with the cell, so an order that doesn't fit is missed. Copies may not come within bonding distance, of about 1.25 single bonds, except by metal, Si or B atoms, or as bare P. Nothing here tests a layer against breaking up, or against a compound of the film.", "known_errors": ["Against 9 binding energies of H, O and small molecules on Ru, Rh and Ir, derived from measurements, the mean absolute error was 0.33 eV (29% of the mean size) in rev-vdW-DF2, 0.49 (43%) in r²SCAN+rVV10, 0.33 (29%) in optB88-vdW and 0.29 (25%) in RPBE. In rev-vdW-DF2, all of them were too strong. RPBE's error is mostly that of NH₃ and two alkanes, which it binds too weakly or not at all. In rev-vdW-DF2, 7 differences between them of over 0.2 eV (0.61 on average) were 25% off, and 100% had the right sign. So rev-vdW-DF2 missed our pass mark (0.2 eV and 25%, with differences under 50% off and 85% right in sign). Trends between faces are barely tested. No measured case had a halogen, a precursor or a large ligand, or was on Mo or a compound.", "Against the 7 densest layers seen in vacuum on Ru and Rh, the mean absolute error was 0.10 of a layer (17% of the mean size) in rev-vdW-DF2, 0.14 (23%) in r²SCAN+rVV10, 0.10 (17%) in optB88-vdW and 0.08 (14%) in RPBE. Ours end where one more molecule binds by under 30 kT, partly at assumed temperatures, and Cl's and Br's were 56% and 31% too dense in rev-vdW-DF2, though slow sticking may limit the measured ones. Against 2 measured falls of binding with coverage on Ru, the mean absolute error was 0.18 eV (41% of the mean size) in rev-vdW-DF2, 0.15 (34%) in r²SCAN+rVV10, 0.18 (40%) in optB88-vdW and 0.07 (16%) in RPBE. So rev-vdW-DF2 met our pass mark (20% in the layers, and 0.2 eV and 50% in the falls). No measured case was of a large ligand, or on Mo or a compound.", "For 42 random fragments and faces, a search twice as long from another seed differed by 0.010 eV a copy on average over 216 counts (4% of their mean change with coverage), and 0.24 at worst, where no atom of the slab had moved by over 0.8 Å. Where one had, it was 0.037 eV a copy on average over 69 counts (11% of their mean change with coverage), and 0.23 at worst.", "In 54 random cases with no spin in the narrower cells, VASP's r²SCAN+rVV10 gave the changes in a copy's mean energy with coverage within 0.011 eV of this program's on average (2.4% of their mean size), and 0.05 eV at worst."], "search": "At each count the learned potential PET-MAD began 48 to 96 relaxations, of ordered and random arrangements and of changes to the lowest. Another learned potential also ranked the lowest, with short anneals. DFT relaxed up to 4 of each count, and a lower one may exist.", "reaction": "CH4(g) + H2O(g) → CH3O* + 1.5 H2(g)", "how_to_read": "A further copy's energy is the mean for those added since the row before. Structures have z from the clean slab's highest atom, and leave out H. Distances between copies leave out H. Only the last listed copy vibrates, with everything else still, and it needn't be a typical one.", "clean_face_in_rev-vdW-DF2": {"sides_Å": [[11.71, 0.0], [-1.65, 11.59]], "repeats_of_its_smallest_cell": 5, "work_function_eV": 4.95, "highest_atoms_Å": "Si 8.72 1.95 -2.32; Si 6.04 4.27 -2.32; Si 9.74 11.22 -2.32; Si 0.70 8.90 -2.32; Si 3.37 6.58 -2.32; Si 4.95 11.10 -1.83; Si 3.93 1.83 -1.83; Si 7.62 8.78 -1.83; Si 10.29 6.46 -1.83; Si 1.26 4.14 -1.83; Ti 3.24 9.13 -1.30; Ti 0.57 11.44 -1.30; Ti 5.91 6.81 -1.30; Ti 8.58 4.49 -1.31; Ti 11.25 2.17 -1.31; Ti 6.46 2.05 -1.03; Ti 3.79 4.37 -1.03; Ti 7.48 11.32 -1.03; Ti 10.16 9.00 -1.03; Ti 1.12 6.68 -1.03; Si 4.80 0.13 -0.28; Si 2.12 2.45 -0.28; Si 5.81 9.41 -0.28; Si 8.49 7.08 -0.28; Si -0.55 4.76 -0.28; Si 0.87 9.10 0.00; Si 9.91 11.42 0.00; Si 3.55 6.78 0.00; Si 6.22 4.46 0.00; Si 8.89 2.14 0.00"}, "layers": [{"copies": 1, "per_nm²": 0.7, "each_further_copy_eV": {"rev-vdW-DF2": -0.38, "r²SCAN+rVV10": -0.39, "optB88-vdW": -0.47, "RPBE": 0.39, "range": "0.86 eV, 211% of their mean size (0.09 eV without RPBE)", "signs": "differ, but only by RPBE's"}, "in_rev-vdW-DF2": {"copies_by_their_bonds": {"O to 1 Si and 1 Ti": 1}, "bonds_to_the_slab_Å": {"O–Si": "1.74", "O–Ti": "2.12"}, "mean_bader_charge_e": -0.8, "work_function_eV": 4.52, "largest_move_of_a_slab_atom_Å": 0.27, "the_last_copy's_wavenumbers_cm-1": "54 92 133 196 309 461 1006 1126 1151 1415 1428 1437 2934 3014 3031", "structure_Å": "C 3.17 3.11 2.03; O 2.85 3.33 0.65"}}, {"copies": 5, "per_nm²": 3.7, "each_further_copy_eV": {"rev-vdW-DF2": -0.17, "r²SCAN+rVV10": -0.16, "optB88-vdW": -0.27, "RPBE": 0.68, "range": "0.95 eV, 297% of their mean size (0.11 eV without RPBE)", "signs": "differ, but only by RPBE's"}, "mean_of_all_copies_eV": {"rev-vdW-DF2": -0.21, "r²SCAN+rVV10": -0.2, "optB88-vdW": -0.31, "RPBE": 0.62}, "in_rev-vdW-DF2": {"copies_by_their_bonds": {"O to 1 Si and 1 Ti": 5}, "bonds_to_the_slab_Å": {"O–Si": "1.75", "O–Ti": "2.16 to 2.19"}, "to_the_nearest_other_copy_Å": "3.18 to 3.23", "mean_bader_charge_e": -0.82, "work_function_eV": 3.24, "largest_move_of_a_slab_atom_Å": 0.33, "the_last_copy's_wavenumbers_cm-1": "82 145 162 211 297 462 1005 1128 1158 1414 1432 1436 2920 2989 3016", "structure_Å": "C 6.07 10.58 1.98; O 6.54 10.19 0.68; C 2.36 3.56 1.99; O 2.83 3.22 0.68; C 5.17 1.35 1.98; O 5.55 0.92 0.67; C -0.17 6.00 1.98; O 0.21 5.56 0.67; C 8.70 8.25 1.98; O 9.19 7.87 0.69"}}, {"copies": 7, "per_nm²": 5.2, "each_further_copy_eV": {"rev-vdW-DF2": 0.14, "r²SCAN+rVV10": 0.19, "optB88-vdW": 0.01, "RPBE": 0.77, "range": "0.76 eV, 274% of their mean size (0.18 eV without RPBE)", "signs": "too near zero to tell"}, "mean_of_all_copies_eV": {"rev-vdW-DF2": -0.11, "r²SCAN+rVV10": -0.09, "optB88-vdW": -0.22, "RPBE": 0.66}, "in_rev-vdW-DF2": {"copies_by_their_bonds": {"O to 1 Si and 1 Ti": 5, "O to 1 Si": 2}, "bonds_to_the_slab_Å": {"O–Si": "1.70 to 1.76", "O–Ti": "2.17 to 2.22"}, "to_the_nearest_other_copy_Å": "3.13 to 3.69", "mean_bader_charge_e": -0.83, "work_function_eV": 3.32, "largest_move_of_a_slab_atom_Å": 0.32, "the_last_copy_is_bonded": "O to 1 Si", "the_last_copy's_wavenumbers_cm-1": "83 88 113 146 243 490 1029 1128 1143 1412 1428 1437 2870 2920 2971", "structure_Å": "C 8.69 8.19 2.00; O 9.18 7.86 0.69; C 2.30 3.61 2.00; O 2.80 3.23 0.70; C 5.17 1.34 1.98; O 5.56 0.89 0.68; C -0.21 5.98 1.98; O 0.20 5.53 0.68; C 6.31 10.56 2.01; O 6.61 10.16 0.67; C 12.85 -0.05 2.58; O 11.64 0.05 1.84; C 3.34 8.05 2.59; O 3.76 6.93 1.84"}}, {"copies": 10, "per_nm²": 7.4, "each_further_copy_eV": {"rev-vdW-DF2": 0.26, "r²SCAN+rVV10": 0.27, "optB88-vdW": 0.11, "RPBE": 1.12, "range": "1.01 eV, 230% of their mean size (0.16 eV without RPBE)", "signs": "agree"}, "mean_of_all_copies_eV": {"rev-vdW-DF2": 0.0, "r²SCAN+rVV10": 0.02, "optB88-vdW": -0.12, "RPBE": 0.8}, "in_rev-vdW-DF2": {"copies_by_their_bonds": {"O to 1 Si": 5, "O to 1 Si and 1 Ti": 4, "O to 1 Si and 2 Ti": 1}, "bonds_to_the_slab_Å": {"O–Si": "1.69 to 1.82", "O–Ti": "2.17 to 2.46"}, "to_the_nearest_other_copy_Å": "2.67 to 3.39", "mean_bader_charge_e": -0.82, "work_function_eV": 3.29, "largest_move_of_a_slab_atom_Å": 0.7, "the_last_copy_is_bonded": "O to 1 Si", "the_last_copy's_wavenumbers_cm-1": "86 97 134 142 233 485 1037 1143 1145 1412 1431 1443 2896 2959 2972", "structure_Å": "C 6.91 9.63 2.00; O 6.46 10.11 0.72; C 7.64 1.09 1.91; O 8.03 1.36 0.54; C 9.30 3.82 2.82; O 9.78 2.86 1.89; C 9.69 7.76 1.97; O 9.15 7.99 0.66; C 2.81 11.45 2.33; O 3.23 12.06 1.11; C 0.61 5.12 1.97; O 0.12 5.55 0.69; C 3.51 7.97 2.59; O 3.64 6.79 1.83; C 6.35 5.63 2.69; O 6.37 4.48 1.87; C 3.33 3.16 1.99; O 2.80 3.34 0.67; C 10.64 12.30 2.67; O 9.90 11.40 1.86"}}, {"copies": 12, "per_nm²": 8.8, "mean_of_all_copies_eV": {"rev-vdW-DF2": 0.07, "r²SCAN+rVV10": 0.09, "optB88-vdW": -0.06, "RPBE": 0.95}, "in_rev-vdW-DF2": {"copies_by_their_bonds": {"O to 1 Si and 2 Ti": 5, "O to 1 Si": 5, "O to 1 Si and 1 Ti": 2}, "bonds_to_the_slab_Å": {"O–Si": "1.68 to 1.86", "O–Ti": "2.31 to 2.47"}, "to_the_nearest_other_copy_Å": "2.53 to 2.88", "mean_bader_charge_e": -0.83, "work_function_eV": 3.07, "largest_move_of_a_slab_atom_Å": 0.87, "the_last_copy_is_bonded": "O to 1 Si and 1 Ti", "the_last_copy's_wavenumbers_cm-1": "194 199 223 273 290 539 995 1144 1150 1422 1440 1451 2950 3027 3051", "structure_Å": "C 9.15 10.01 1.89; O 9.28 10.51 0.54; C 8.07 5.64 2.66; O 6.99 5.03 1.99; C -0.37 7.50 1.72; O 0.01 8.07 0.44; C 6.18 9.45 2.16; O 6.36 9.99 0.85; C -0.29 12.68 2.85; O -1.34 12.34 1.97; C 4.57 6.90 3.08; O 3.92 7.52 1.98; C 5.00 3.33 1.88; O 5.43 3.66 0.54; C 10.76 3.48 2.66; O 9.61 3.08 1.96; C 2.18 5.29 1.74; O 2.67 5.77 0.47; C 1.60 9.39 3.17; O 1.05 9.93 1.97; C 8.02 1.04 1.99; O 8.24 1.39 0.61; C 4.98 0.27 2.15; O 5.33 0.72 0.84"}}, {"copies": 13, "per_nm²": 9.6, "mean_of_all_copies_eV": {"rev-vdW-DF2": 0.15, "r²SCAN+rVV10": 0.15, "optB88-vdW": 0.01, "RPBE": 1.03}, "in_rev-vdW-DF2": {"copies_by_their_bonds": {"O to 1 Si": 7, "O to 1 Si and 1 Ti": 5, "O to 1 Si and 2 Ti": 1}, "bonds_to_the_slab_Å": {"O–Si": "1.68 to 1.84", "O–Ti": "2.18 to 2.36"}, "to_the_nearest_other_copy_Å": "2.58 to 2.98", "mean_bader_charge_e": -0.82, "work_function_eV": 2.92, "largest_move_of_a_slab_atom_Å": 1.36, "the_last_copy_is_bonded": "O to 1 Si and 2 Ti", "the_last_copy's_wavenumbers_cm-1": "225 253 272 321 370 425 937 1131 1161 1410 1437 1451 3016 3092 3130", "structure_Å": "C 7.44 6.35 2.82; O 6.54 5.65 1.99; C 2.58 5.38 1.97; O 3.25 5.64 0.72; C 8.83 3.47 3.68; O 8.67 3.87 2.34; C 4.38 7.42 3.27; O 4.24 7.83 1.93; C 7.82 1.07 2.00; O 7.77 1.89 0.82; C 11.28 2.80 2.01; O 10.37 2.44 0.95; C -0.62 6.17 1.83; O 0.08 5.66 0.67; C 7.04 9.59 1.83; O 6.52 10.16 0.61; C -1.68 10.57 2.87; O -1.87 11.51 1.83; C 1.14 8.84 2.90; O 0.84 9.62 1.77; C 5.02 -0.44 2.27; O 5.08 0.35 1.08; C 2.52 1.86 2.28; O 2.65 2.61 1.07; C 5.37 3.25 1.93; O 5.55 3.74 0.57"}}, {"copies": 15, "per_nm²": 11.1, "mean_of_all_copies_eV": {"rev-vdW-DF2": 0.31, "r²SCAN+rVV10": 0.3, "optB88-vdW": 0.19, "RPBE": 1.27}, "in_rev-vdW-DF2": {"copies_by_their_bonds": {"O to 1 Si": 7, "O to 1 Si and 1 Ti": 5, "O to 1 Si and 2 Ti": 2, "H to 1 Ti; O to 1 Si and 1 Ti": 1}, "bonds_to_the_slab_Å": {"H–Ti": "2.10", "O–Si": "1.66 to 1.83", "O–Ti": "2.21 to 2.41"}, "to_the_nearest_other_copy_Å": "2.57 to 2.94", "mean_bader_charge_e": -0.83, "work_function_eV": 2.61, "largest_move_of_a_slab_atom_Å": 1.61, "the_last_copy_is_bonded": "O to 1 Si and 2 Ti", "the_last_copy's_wavenumbers_cm-1": "258 273 358 365 422 461 996 1143 1177 1412 1451 1456 3031 3131 3233", "structure_Å": "C 6.18 5.57 3.30; O 6.49 5.48 1.95; C 2.68 5.61 1.89; O 2.98 5.89 0.51; C 8.30 3.26 3.68; O 8.73 3.94 2.52; C 3.95 8.29 2.84; O 4.57 7.56 1.82; C 8.13 0.92 1.33; O 7.62 2.17 0.92; C 8.64 7.21 2.37; O 8.56 7.74 1.06; C 10.83 2.20 2.18; O 10.30 2.65 0.93; C -0.18 5.29 2.16; O 0.13 5.31 0.77; C 6.77 9.59 1.99; O 6.57 9.94 0.62; C -1.97 10.93 3.02; O -1.32 11.14 1.79; C 1.26 9.79 3.17; O 1.52 10.23 1.86; C -0.47 8.11 1.22; O 0.87 7.97 0.78; C 5.41 0.32 2.14; O 5.30 0.73 0.78; C 2.27 1.84 2.51; O 2.10 2.63 1.34; C 4.93 3.26 1.75; O 5.29 3.72 0.43"}}, {"copies": 16, "per_nm²": 11.8, "mean_of_all_copies_eV": {"rev-vdW-DF2": 0.42, "r²SCAN+rVV10": 0.41, "optB88-vdW": 0.29, "RPBE": 1.4}, "in_rev-vdW-DF2": {"copies_by_their_bonds": {"O to 1 Si": 9, "O to 1 Si and 1 Ti": 4, "O to 1 Si and 2 Ti": 2, "H to 1 Ti; O to 1 Si and 1 Ti": 1}, "bonds_to_the_slab_Å": {"H–Ti": "2.07", "O–Si": "1.65 to 1.84", "O–Ti": "2.14 to 2.52"}, "to_the_nearest_other_copy_Å": "2.54 to 2.87", "mean_bader_charge_e": -0.83, "work_function_eV": 2.3, "largest_move_of_a_slab_atom_Å": 1.34, "the_last_copy_is_bonded": "O to 1 Si and 2 Ti", "the_last_copy's_wavenumbers_cm-1": "245 266 316 374 424 510 1006 1140 1160 1390 1439 1482 3001 3076 3267", "structure_Å": "C 6.98 5.52 3.28; O 6.55 5.72 1.95; C 2.17 5.38 1.61; O 2.79 5.75 0.38; C 8.41 2.66 3.51; O 8.71 3.46 2.39; C 4.10 6.81 3.20; O 3.90 7.45 1.96; C 7.94 0.58 1.17; O 7.57 1.88 0.77; C 8.81 7.49 2.05; O 9.08 7.89 0.70; C 11.15 2.15 1.74; O 10.20 2.07 0.69; C -0.57 4.93 2.85; O -0.95 5.00 1.49; C 5.81 9.34 2.49; O 6.29 9.39 1.17; C -0.58 11.42 3.61; O -0.27 11.14 2.27; C 2.12 9.45 3.43; O 2.13 9.78 2.07; C 8.79 10.52 2.03; O 9.31 10.82 0.71; C -0.01 7.86 1.87; O 0.90 7.86 0.77; C 5.30 0.42 2.20; O 5.10 0.80 0.84; C 2.44 2.33 2.36; O 2.53 2.79 1.02; C 5.19 3.42 1.85; O 5.44 3.79 0.49"}}, {"copies": 17, "per_nm²": 12.5, "mean_of_all_copies_eV": {"rev-vdW-DF2": 0.51, "r²SCAN+rVV10": 0.51, "optB88-vdW": 0.38, "RPBE": 1.54}, "in_rev-vdW-DF2": {"copies_by_their_bonds": {"O to 1 Si": 9, "O to 1 Si and 2 Ti": 3, "O to 1 Si and 1 Ti": 3, "C to 1 Ti; H to 1 Ti; O to 1 Si and 1 Ti": 1, "H to 1 Ti; O to 1 Si and 1 Ti": 1}, "bonds_to_the_slab_Å": {"C–Ti": "2.58", "H–Ti": "2.06 to 2.07", "O–Si": "1.66 to 1.84", "O–Ti": "2.14 to 2.38"}, "to_the_nearest_other_copy_Å": "2.52 to 2.81", "mean_bader_charge_e": -0.83, "work_function_eV": 2.52, "largest_move_of_a_slab_atom_Å": 1.67, "the_last_copy_is_bonded": "O to 1 Si and 2 Ti", "the_last_copy's_wavenumbers_cm-1": "229 270 321 362 435 467 1019 1137 1179 1402 1434 1462 3031 3110 3158", "structure_Å": "C 6.39 5.56 3.39; O 6.44 5.61 2.00; C 2.43 5.40 1.64; O 2.85 5.84 0.35; C 7.93 2.92 3.65; O 8.28 3.80 2.60; C 3.87 7.09 3.31; O 4.35 7.25 1.99; C 1.20 11.65 1.91; O 1.08 10.66 0.89; C 8.49 0.81 0.97; O 7.76 2.01 0.81; C 8.77 7.06 2.61; O 8.95 6.80 1.25; C 10.64 2.55 2.67; O 10.26 2.84 1.32; C -0.37 5.44 2.10; O -0.04 5.48 0.72; C 5.75 9.48 2.57; O 5.62 9.82 1.22; C -1.65 11.29 3.16; O -1.71 11.80 1.86; C 1.61 9.07 3.55; O 2.51 9.26 2.47; C 8.44 9.69 1.44; O 8.89 10.26 0.22; C -0.39 8.40 1.11; O 0.93 7.99 0.83; C 5.70 0.40 2.08; O 5.45 0.79 0.73; C 2.19 2.65 2.91; O 1.72 2.61 1.59; C 5.00 3.27 1.76; O 5.35 3.74 0.46"}}, {"copies": 18, "per_nm²": 13.3, "mean_of_all_copies_eV": {"rev-vdW-DF2": 0.79, "r²SCAN+rVV10": 0.81, "optB88-vdW": 0.64, "RPBE": 1.81}, "in_rev-vdW-DF2": {"copies_by_their_bonds": {"O to 1 Si": 9, "O to 1 Si and 1 Ti": 7, "O to 2 Si and 1 Ti": 1, "O to 1 Si and 2 Ti": 1}, "bonds_to_the_slab_Å": {"O–Si": "1.67 to 1.94", "O–Ti": "2.14 to 2.42"}, "to_the_nearest_other_copy_Å": "2.51 to 2.84", "mean_bader_charge_e": -0.83, "work_function_eV": 2.36, "largest_move_of_a_slab_atom_Å": 1.4, "the_last_copy_is_bonded": "O to 1 Si and 1 Ti", "the_last_copy's_wavenumbers_cm-1": "284 326 383 408 483 539 1053 1173 1235 1451 1472 1487 3000 3155 3206", "structure_Å": "C 6.23 7.50 2.32; O 5.78 7.73 0.97; C 9.32 5.58 1.89; O 9.89 5.04 0.69; C -0.70 8.31 3.80; O -0.74 8.68 2.45; C 9.77 11.30 3.22; O 9.50 11.48 1.87; C -0.08 5.12 3.74; O 0.12 5.34 2.38; C 6.74 10.81 2.11; O 6.20 10.38 0.85; C 2.03 7.22 2.02; O 2.52 7.29 0.66; C 6.81 4.59 3.38; O 6.70 4.75 2.01; C 1.58 10.04 2.93; O 1.42 9.76 1.55; C 4.48 9.42 3.75; O 4.28 9.18 2.38; C 2.12 0.78 1.72; O 2.11 1.49 0.48; C 3.82 5.73 3.54; O 4.12 5.80 2.17; C 8.77 2.08 3.21; O 8.32 2.42 1.93; C -0.42 2.77 1.83; O 0.24 3.35 0.66; C 4.90 3.03 1.69; O 5.29 3.42 0.36; C 5.74 0.49 1.91; O 5.44 0.84 0.57; C 2.48 2.94 3.59; O 2.23 3.47 2.32; C 8.60 8.57 1.46; O 9.32 7.85 0.47"}}], "denser_layers": "The search stopped once further copies bound over 3.5 eV more weakly than a lone one on PET-MAD. ", "lower_structures": ["In rev-vdW-DF2, with 15 in the cell, a start in which one of the slab's atoms left its site ended 0.39 eV a cell lower, so that layer is at best metastable.", "In rev-vdW-DF2, with 16 in the cell, a start in which one of the slab's atoms left its site ended 0.54 eV a cell lower, so that layer is at best metastable.", "In rev-vdW-DF2, with 18 in the cell, a start in which one of the slab's atoms left its site ended 7.92 eV a cell lower, so that layer is at best metastable."], "whether_the_methods_agree_on_further_copies": {"margin_eV": 0.05, "on_each_member's_sign": {"agree": 1, "disagree": 2, "too_close_to_tell": 1}, "on_each_pair's_order": {"agree": 6, "disagree": 0}}, "doubts": ["Some of these results are doubtful; see the notes after them."], "notes_on_the_results": {"doubts": ["With 12, 13, 15, 16, 17, 18 in the cell, atoms of the slab move by up to 1.7 Å, which the listed structures don't show. So those energies include a lifting of atoms or a rebuilding of the face, which wasn't searched for itself. They can lie several eV a cell above the lowest, so no further copy's energy is listed between such a row and the next."]}, "run_times": ["a search for a fragment's layers with the learned potential PET-MAD (190 atoms): 11,726 s on 16 vCPUs (Intel Xeon).", "anneals by molecular dynamics, and relaxations with a learned potential, and not DFT, 10 runs (95 to 180 atoms): 115 to 151 s each on one shared H100.", "relaxations with a learned potential, and not DFT, 10 runs (95 to 180 atoms): 1 to 6 s each on one shared H100.", "rev-vdW-DF2 relaxation of a slab in our DFT code, 42 runs (90 to 180 atoms): 52 to 1,235 s each on 16 vCPUs (AMD EPYC, Intel Xeon).", "rev-vdW-DF2 single point on a slab in our DFT code, with a search for lower electronic states, 12 runs (90 to 180 atoms): 22 to 1,591 s each on 16 vCPUs (AMD EPYC, Intel Xeon).", "r²SCAN+rVV10 single point on a slab in our DFT code, with a search for lower electronic states, 11 runs (90 to 180 atoms): 124 to 735 s each on 16 vCPUs (AMD EPYC, Intel Xeon).", "optB88-vdW single point on a slab in our DFT code, with a search for lower electronic states, 11 runs (90 to 180 atoms): 55 to 186 s each on 16 vCPUs (AMD EPYC, Intel Xeon).", "RPBE single point on a slab in our DFT code, with a search for lower electronic states, 11 runs (90 to 180 atoms): 38 to 178 s each on 16 vCPUs (AMD EPYC, Intel Xeon).", "rev-vdW-DF2 force constants of an adsorbate by finite differences in our DFT code, 10 runs (95 to 180 atoms): 446 to 2,026 s each on 16 vCPUs (AMD EPYC, Intel Xeon)."]}